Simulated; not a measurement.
{"formula": "Y8BiSb3Te4", "space_group": "R-3m", "property": "Mössbauer parameters", "of": {"nucleus": "121Sb"}, "method": {"name": "r²SCAN+rVV10", "program": "dft", "known_error": "In our tests its isomer shifts missed 16 measured ones by 0.5 mm/s on average, and its quadrupole couplings missed 83 measured ones of various elements, three of them Sb's, by 10% in the median."}, "notes": ["The parameters are for atoms at rest. Velocities are for the γ ray of 37.13 keV. The coupling is eQVzz, for the ground level's tabulated quadrupole moment Q of −543 mb (Stone, IAEA, INDC(NDS)-0833, 2021).", "The isomer shift is against InSb, from the density at the nucleus by a straight line that is fitted to the measured shifts of 16 sites. In our tests that line put InSb itself at +0.47 mm/s, and not at zero. How well it ranks similar crystals hasn't been tested.", "Spin–orbit coupling is left out, which can move the gradients at and beside Bi, Sb and Te. In our tests it moved some heavy elements' by next to nothing, and Bi's in Bi₂Se₃ by over half."], "values": {"sites": {"Sb": {"isomer_shift_mm_per_s": 1.72, "quadrupole_coupling_mm_per_s": -0.66, "Vzz_1e21_V_per_m2": 1.51, "asymmetry": 0.1, "Vzz_axis": "along c"}}}, "structure": {"cell": {"a": 8.742, "c": 21.37}, "sites": [["Y", "6c", 0, 0, 0.2537], ["Y", "18h", 0.1647, 0.8353, 0.5862], ["Bi", "3a", 0, 0, 0], ["Sb", "9e", 0.5, 0, 0], ["Te", "3b", 0, 0, 0.5], ["Te", "9d", 0.5, 0, 0.5]], "relaxed_in": "r²SCAN+rVV10", "starting_structure": "a calculated one from the Alexandria database"}, "ground_state": {"method": "r²SCAN+rVV10", "program": "dft", "energy_above_hull_meV_per_atom": 3, "magnetic_order": "none"}, "notes_on_the_results": {"notes": ["By Löwdin's projections, Sb's valence shell holds 1.50 s and 4.01 p electrons, of which the p orbital along the axis of Vzz holds 1.34 electrons, and the two across it 1.33 each on average. These counts move charge from anions to cations, so they compare only between sites with like neighbours, and to about 0.03 electron. In our tests an imbalance of under 0.2 electron followed the gradient poorly. In a few test crystals an s electron was worth about −19 mm/s of shift, and a p electron +1."]}, "run_times": {"this_property": ["r²SCAN+rVV10 single point with electric field gradients, 2 runs (16 atoms): 18 s (6×6×6 k-mesh) and 20 s (432 k-points) on 16 vCPUs (AMD EPYC).", "r²SCAN+rVV10 single point (16 atoms, 8×8×8 k-mesh): 44 s on 16 vCPUs (AMD EPYC).", "Together these used 22 vCPU-minutes."]}}